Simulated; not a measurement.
{"formula": "CaNb3S6", "space_group": "P6_322", "property": "relaxed structure and formation energy", "method": {"name": "r²SCAN", "program": "dft", "known_error": "On compounds other than oxides and halides in our tests, it missed measured formation enthalpies by 0.06 eV per atom and volumes by 1.6% on average. Its competing phases and elements may have used any of our builds. Put on one zero, their energies agreed within 0.13 meV per atom in nine of ten, but about one magnetic run in fifty ended in another state."}, "notes": ["A learned potential took the relaxation's first steps, and DFT finished it. No distortion of lower symmetry was looked for, except any that an order of spins or orbitals brings, so the crystal may be unstable against one.", "The hull is built from a list of measured and predicted phases of these elements, in the same method. Most of those were relaxed by a learned potential and then loosely by DFT, which in a few left the potential's cell as it was.", "In our tests the cohesive energies of 22 transition metals missed by 0.4 eV per atom on average, and a compound carries its elements' errors in proportion.", "The states at the Fermi level are averaged over about 0.1 eV.", "A label such as Nb1 counts that element's sites, in the structure's order.", "The formation energy is relative to fcc Ca, bcc Nb and orthorhombic S₈.", "Our list of phases has no other structure of this formula, so none was compared."], "caution": "Some of these results are doubtful; see the notes after them.", "values": {"formation_energy_eV_per_atom": -1.585, "energy_above_hull_meV_per_atom": 0, "cohesive_energy_eV_per_atom": 5.5, "band_gap_eV": 0.0, "states_at_fermi_level_per_eV_per_atom": 0.38, "unenhanced_sommerfeld_coefficient_mJ_per_K2_per_mol_of_atoms": 0.9, "density_g_per_cm3": 4.04, "volume_Å3_per_atom": 21.01, "magnetic_order": "none", "list_of_orders": [{"order": "parallel spins", "energy_meV_per_magnetic_atom": -2.4}, {"order": "no moments", "energy_meV_per_magnetic_atom": 0}], "dimensions_of_bonding": 3, "is_polar": false, "nearest_neighbours_Å": {"Nb–S": 2.48, "Ca–S": 2.81}, "neighbours": {"Ca": "6 S at 2.81 Å", "Nb1": "6 S at 2.48 Å and 6 Nb at 3.37 Å [NbS₆ trigonal prism]", "Nb2": "6 S (3 at 2.48 and 3 at 2.50 Å) and 6 Nb at 3.37 Å [NbS₆ trigonal prism]", "S": "3 Nb (2 at 2.48 and 1 at 2.50 Å) and 1 Ca at 2.81 Å"}, "shortest_distances_of_other_pairs_Å": {"Ca–Nb": 3.57}, "lowest_mixture_of_other_formulas": [{"formula": "Nb3S5", "space_group": "P1", "share_of_atoms": 0.8, "formation_energy_eV_per_atom": -1.31, "structure_is_from": "the Materials Project"}, {"formula": "CaS", "space_group": "Fm-3m", "share_of_atoms": 0.2, "formation_energy_eV_per_atom": -2.461, "structure_is_from": "the Materials Project"}], "energy_above_that_mixture_meV_per_atom": -45}, "structure": {"cell": {"a": 5.835, "c": 14.247}, "sites": [["Ca", "2c", "1/3", "2/3", 0.25], ["Nb", "2a", 0, 0, 0], ["Nb", "4f", "1/3", "2/3", 0.5005], ["S", "12i", 0.0016, 0.3329, 0.6088]], "relaxed_in": "r²SCAN", "before_relaxation": {"source": "a guess, made by putting other elements into another crystal's structure, and relaxing or resizing it with learned potentials", "space_group": "P6_322", "cell": {"a": 5.85, "c": 14.261}, "sites": [["Ca", "2c", "1/3", "2/3", 0.25], ["Nb", "2a", 0, 0, 0], ["Nb", "4f", "1/3", "2/3", 0.5011], ["S", "12i", 0.0008, 0.3323, 0.6087]]}}, "notes_on_the_results": {"notes": ["Through its 6 S, Ca shares faces with 2 Nb, and corners with 12 Nb. Through its 6 S, Nb1 shares edges with 6 Nb, and corners with 6 Ca. Through its 6 S, Nb2 shares a face with 1 Ca, edges with 6 Nb, and corners with 3 Ca.", "The relaxed crystal is itself among the listed phases, one built by analogy with a form of MnNb₃S₆.", "This is the lowest state found from nine collinear starts. The list's distances and energies, per Nb, are from rougher runs with fewer k-points, on the structure relaxed from parallel spins. With the two compared states relaxed and with the full k-points, the lowest of them loses its moments."]}, "run_times": {"relaxation_and_ground_state": ["The learned potential PET-MAD, first guess at the structure, which DFT may not use (20 atoms): 14 s on 4 vCPUs (AMD EPYC).", "r²SCAN single point, 2 runs (20 atoms): 18 s (108 k-points, light settings) and 24 s (32 k-points, spin-polarised) on 4 vCPUs (AMD EPYC).", "r²SCAN single point, 13 runs: from 11 s (20 atoms, 108 k-points, spin-polarised, light settings) to 33 s (20 atoms, 324 k-points, spin-polarised) on 16 vCPUs (AMD EPYC), summing to 3.9 min.", "r²SCAN relaxation, 2 runs (20 atoms, 4 steps): 12 s (147 k-points) and 19 s (324 k-points) on 16 vCPUs (AMD EPYC).", "r²SCAN single point with band energies (20 atoms, 147 k-points, bands at 72 k-points): 22 s on 16 vCPUs (AMD EPYC).", "Together these used 81 vCPU-minutes."]}}